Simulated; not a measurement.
{"formula": "Sr2Pd5Au5", "space_group": "Pmmm", "property": "orbital make-up of the electronic states", "method": {"name": "r²SCAN, with Löwdin's projections of the states", "program": "our DFT code", "known_error": "In our tests on 61 crystals, our DFT code and VASP agreed within 0.05 eV on a centre and 1 point on a share nine times in ten, but another choice of orbitals often changes a share by 10 to 60% of itself, and typically moves a centre by 0.1 eV, or by 0.3 for an early metal's d and 0.7 for a metal's p."}, "notes": ["Our DFT code projects the states on free atoms' orbitals, made orthogonal by Löwdin's method, and our own script averages over energy, so counts and shares are approximate.", "A shell's centre is the mean energy of the middle 80% of its filled states, over all its element's atoms, and its marks are the means around their 10% and 90% points. Its count includes its share of the bonds, so a formally empty shell has one too.", "Energies are from the Fermi level, and states are counted down to −12 eV. A shell may have gaps between its marks, so its centre is a mean and needn't be a level. Weight in a distant band can pull a mark far out, and the centre too.", "Densities of states are of both spins, and are converged to about 5%, except beside narrow peaks and in dips. Those at the Fermi level are averaged over about 0.1 eV, so beside a steep edge they take in its tail.", "The rest of the states lies in shells that aren't named, such as most elements' outer s, or in no orbital, as between the atoms. Most metals' empty p shells aren't projected on, so their neighbours' counts and shares take in part of that weight.", "The empty d shell of Sr is projected on for the shares, and not for the counts.", "The d shell of Sr is wide enough to take in part of the neighbours' states, so its weight at the Fermi level can be too high.", "These states are calculated without spin–orbit coupling, which would split Au 5d."], "values": {"filled_shells": {"Pd 4d": {"electrons_per_atom": 9.5, "centre_eV": -2.17, "lower_mark_eV": -4.6, "upper_mark_eV": -0.8}, "Au 5d": {"electrons_per_atom": 9.8, "centre_eV": -4.2, "lower_mark_eV": -5.6, "upper_mark_eV": -2.0}}, "states_at_the_fermi_level_per_eV_per_atom": 0.32, "mean_states_per_eV_per_atom_in_ranges_from_the_fermi_level": {"−1.5 to 0 eV": 1.13, "−0.3 to 0 eV": 0.54, "0 to 0.3 eV": 0.24, "0 to 1.5 eV": 0.27}, "shares_at_the_fermi_level_percent": {"Pd 4d": 56, "Au 5d": 9, "Sr 4d": 6, "the rest": 29}, "states_at_the_fermi_level_per_eV_per_atom_of_its_element": {"Sr 4d": 0.11, "Pd 4d": 0.43, "Au 5d": 0.073}}, "structure": {"cell": {"a": 4.474, "b": 5.543, "c": 9.647}, "sites": [["Sr", "1a", 0, 0, 0], ["Sr", "1g", 0, 0.5, 0.5], ["Pd", "1d", 0.5, 0, 0.5], ["Pd", "4v", 0.5, 0.2492, 0.2512], ["Au", "1f", 0.5, 0.5, 0], ["Au", "2q", 0, 0, 0.3335], ["Au", "2r", 0, 0.5, 0.1739]], "relaxed_in": "r²SCAN", "starting_structure": "a calculated one from the Alexandria database"}, "ground_state": {"method": "r²SCAN", "program": "our DFT code", "energy_above_hull_meV_per_atom": 0, "magnetic_order": "none"}, "notes_on_the_results": {"notes": ["Within 1.5 eV of the Fermi level the density of states, per eV and atom and averaged over about 0.1 eV, is highest (2.27) at −1.45 eV. Within 1.5 eV of the Fermi level it is lowest (0.23) at +0.20 eV."]}, "run_times": {"this_property": ["Our DFT code, r²SCAN single point with density of states, 2 runs (12 atoms, 224 k-points, 1,260-point k-mesh for the density of states): 43 to 52 s each on 16 vCPUs (AMD EPYC).", "Of these, the runs added for the analysis of the shells (methods run: r²SCAN) used 11 vCPU-minutes.", "Of these, the runs added for the analysis of the Fermi level (methods run: r²SCAN) used 14 vCPU-minutes.", "A calculation may also rest on runs that weren't added for it."]}}